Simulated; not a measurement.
{"material": "amorphous SiO₂/largely crystalline HfO₂ with an oxide layer of 50% Al and 50% Mg, at 3.6×10¹⁴ cations/cm²", "family": "thinner and thicker dipole layers between amorphous silica and largely crystalline hafnia", "design": {"dopant": "Mg", "codopant": "Al", "share": 50, "cations": 4}, "added_cations_1e14_per_cm2": {"Al": 1.81, "Mg": 1.81}, "method": "Learned potentials made this structure. NEP89 quenched the two films, and PET-MAD relaxed them, and then, with every mass set to 25 u, melted the middle of the stack at 5000 K, held it at 3200 K for 4.5 ps, cooled it to 1400 K in 9 ps and then to 100 K, and relaxed it. r²SCAN at 500 eV (PAW, Γ point, dipole correction) then relaxed it for up to 12 steps, towards 0.12 eV/Å. Atoms tagged 0 stayed where the potentials put them, and those tagged 2 moved as one body. The undoped stacks' and crystalline oxides' values were calculated beforehand in the DFT code, with the same PAW files. A threshold shift is the vacuum step of a blank, which is the same stack with a layer of HfO₂, less this stack's. The blank's layer has as many cations as this one. What HSE06 adds to the blank is taken from a blank with eight. No cell was tested for whether bonds still join the silica to the hafnia.", "check_against_measurements": "At this dose the method failed its check. With La, Al and Y, mean shifts from the blank were 0.165 V off, where predicting no shift gives 0.166, though the three came out in the measured order. From the stack with no layer, which wasn't the check's zero, they were 0.05 V off. The measured values were interpolated or scaled from other doses, and the other elements and quantities are unchecked at this one. Measured with Al alone, in other stacks: +40 mV for each 10¹⁴/cm² (Suarez-Segovia et al., IEEE Electron Device Letters), and +0.12 V for 0.56 nm of its oxide (Zheng et al., IEEE Transactions on Electron Devices, 2022). Measured with Mg alone, in other stacks: −0.2 V (Ritzenthaler et al., ICICDT 2015) and −0.5 V (Sato et al., VLSI Symposium 2008), both at unknown doses.", "limits": "There is no silicon channel, gate metal or fixed charge, and the layer was put at the interface by hand. The potentials have no explicit long-range electrostatics. PET-MAD's energies favour large dipoles more than r²SCAN's do, so it probably exaggerates differences between layers. The slab's free faces can set its gap. The melt's height is fixed by an assumed volume for each oxide, which the added thickness mostly repeats.", "note": "This is one small glass. Its step scatters from glass to glass by 0.6 to 1.2 V, depending on the layer, so only the mean of many is a prediction. A state's shares are as the DFT code divides it among the atoms, and another division would give other shares.", "zero_of_the_shifts": "The blank only adds HfO₂ to HfO₂, which should shift nothing, yet its vacuum step lies 0.21 ± 0.05 V from that of the stack with no layer, for an unknown cause. So the zero of these shifts is unsure by about that much, and those from the blank were mostly more negative than the measured ones. This layer's mean shift is negative from the blank and positive from the stack with no layer, so the calculation doesn't show which way it moves a threshold.", "threshold_shift_of_all_cells_V": {"mean": -0.054, "standard_error": 0.075, "cells": 126, "mean_from_the_stack_with_no_layer": 0.156}, "r2SCAN": {"vacuum_step_hafnia_less_silica_eV": -1.144, "slab_gap_eV": 4.016, "highest_filled_state_shares": {"O": 0.96, "Si": 0.01, "Hf": 0.02, "Mg": 0.0, "Al": 0.0}, "lowest_empty_state_shares": {"O": 0.41, "Si": 0.0, "Hf": 0.58, "Mg": 0.0, "Al": 0.0}, "threshold_shift_V": -0.126, "largest_force_left_eV_per_angstrom": 0.087, "dopants": {"Al": {"effective_coordination_number": 4.34, "oxygen_bond_angstrom": 1.786, "share_of_its_oxygens_on_Si": 0.44, "share_of_its_oxygens_on_Hf": 0.67}, "Mg": {"effective_coordination_number": 4.99, "oxygen_bond_angstrom": 2.066, "share_of_its_oxygens_on_Si": 0.18, "share_of_its_oxygens_on_Hf": 0.82}}, "Si_O_Si_bridges": 44, "oxygens_on_one_Si": 8, "O_O_bonds": 0}, "structure_from_the_learned_potentials": {"cell_angstrom": [10.5, 10.5, 27.0], "elements": "O O Si Si O O O O O Si O O O Si Si Si O O Si O Si O O Si O Si O Si O O O O O O O Si Si O Si O Si Si Si O O O Si Si O Si O O O O Si O O Si O O O O O O Si O O O O O Si O Hf O O O O Hf Hf Hf O O O O O Hf O Hf O Hf O O O O Hf Hf O O Hf O O O Hf Hf Hf O O O O Hf O O Hf O O Hf Hf O O O O O O O O Hf O Hf O O O O Hf O O O Hf Hf O Hf O O Hf O O O Mg Al O Mg O O Al", "tags": "010111000101001111101011001110110110000000100001010000011011101101010011221212221111212121112222121211121222112221121122122111121112122122211212111111111", "positions_angstrom": [[4.548, 9.423, 6.134], [9.705, 3.603, 9.265], [1.286, 8.733, 8.743], [1.674, 2.02, 9.694], [3.123, 1.593, 12.858], [3.067, 1.213, 10.177], [8.358, 1.677, 8.304], [8.595, 7.397, 7.597], [8.01, 4.345, 7.409], [4.618, 6.537, 10.132], [7.079, 8.586, 5.644], [0.725, 1.568, 10.939], [4.397, 6.359, 8.521], [4.321, 5.8, 7.024], [5.364, 8.767, 11.843], [2.992, 0.016, 13.089], [8.732, 8.461, 9.87], [3.506, 3.399, 14.765], [9.293, 4.31, 10.72], [0.946, 1.65, 8.286], [9.334, 7.149, 9.079], [2.76, 8.645, 8.055], [5.874, 1.3, 9.547], [2.643, 3.008, 13.449], [8.089, 6.135, 5.418], [7.242, 4.876, 6.065], [6.871, 9.401, 11.563], [4.401, 1.987, 9.613], [4.237, 9.824, 12.322], [6.336, 0.711, 5.162], [4.788, 8.121, 10.454], [3.213, 5.87, 10.599], [6.229, 2.314, 7.201], [7.641, 6.087, 13.108], [2.851, 4.108, 12.32], [0.662, 1.818, 6.675], [0.393, 9.435, 6.068], [3.767, 2.085, 8.136], [6.037, 2.273, 5.604], [2.039, 2.406, 6.099], [8.977, 3.139, 7.873], [6.831, 1.205, 8.202], [0.539, 0.003, 11.26], [0.237, 0.528, 5.769], [6.647, 10.227, 7.581], [4.456, 2.57, 5.463], [3.451, 2.866, 6.718], [8.456, 9.148, 11.288], [1.895, 8.942, 5.626], [3.108, 4.276, 10.762], [9.952, 2.892, 6.59], [6.951, 3.549, 5.092], [3.434, 4.455, 7.001], [9.718, 8.455, 5.475], [8.378, 7.651, 6.01], [4.469, 3.446, 10.32], [1.947, 3.614, 9.832], [3.227, 8.516, 6.481], [9.272, 8.401, 12.435], [8.335, 3.145, 11.455], [1.414, 10.039, 12.597], [3.613, 6.975, 6.154], [6.642, 8.925, 16.175], [5.771, 5.833, 11.096], [6.135, 9.835, 6.084], [8.948, 5.844, 9.995], [0.512, 7.299, 8.919], [9.035, 5.435, 15.926], [0.296, 9.447, 7.681], [5.799, 5.492, 6.458], [6.058, 6.047, 12.733], [1.157, 9.55, 10.123], [1.43, 0.148, 20.378], [5.264, 8.902, 19.899], [6.461, 5.372, 16.136], [0.061, 0.152, 21.851], [6.318, 7.167, 18.142], [9.267, 1.898, 21.478], [1.429, 7.148, 20.377], [9.267, 8.896, 21.481], [1.161, 7.025, 18.238], [5.319, 5.026, 13.713], [0.898, 9.079, 16.02], [8.663, 8.223, 14.99], [5.31, 7.151, 21.857], [5.445, 9.014, 17.778], [8.121, 0.148, 21.907], [2.319, 3.383, 16.569], [2.542, 1.898, 20.094], [10.496, 5.37, 17.638], [0.989, 1.75, 16.424], [1.414, 3.853, 18.285], [0.062, 7.151, 21.852], [8.121, 3.648, 21.905], [4.014, 8.896, 21.482], [6.678, 7.148, 20.383], [1.108, 0.015, 18.283], [0.014, 5.404, 19.894], [10.009, 1.552, 17.727], [7.79, 1.898, 20.095], [9.644, 0.289, 14.203], [6.193, 0.336, 18.155], [8.665, 1.823, 13.029], [1.429, 3.648, 20.377], [2.331, 10.474, 16.505], [8.121, 7.147, 21.908], [5.31, 0.15, 21.856], [7.79, 5.399, 20.094], [1.118, 3.061, 13.935], [5.369, 2.131, 17.639], [7.792, 8.897, 20.095], [5.31, 3.65, 21.857], [4.013, 5.397, 21.483], [5.516, 7.603, 12.963], [6.587, 3.64, 18.252], [4.014, 1.897, 21.484], [8.108, 10.386, 15.436], [9.363, 3.58, 17.742], [0.015, 8.902, 19.895], [5.264, 5.403, 19.9], [9.127, 7.161, 17.758], [0.061, 3.649, 21.85], [2.869, 3.649, 21.905], [3.63, 9.184, 17.259], [6.031, 2.804, 15.825], [7.91, 3.686, 16.267], [4.155, 4.279, 16.98], [6.679, 0.147, 20.384], [3.513, 1.632, 17.125], [1.05, 4.849, 15.933], [8.345, 1.685, 16.457], [2.869, 0.148, 21.906], [0.03, 8.693, 17.782], [0.014, 1.903, 19.892], [2.543, 8.898, 20.091], [9.153, 10.143, 17.35], [9.266, 5.398, 21.479], [6.678, 3.648, 20.383], [5.263, 1.903, 19.899], [10.406, 4.688, 14.06], [8.812, 3.359, 14.347], [2.868, 7.148, 21.904], [7.669, 7.05, 16.413], [2.542, 5.398, 20.093], [0.028, 6.666, 13.907], [9.363, 0.069, 11.381], [0.19, 9.013, 14.158], [5.062, 4.254, 15.285], [7.212, 0.943, 13.914], [5.478, 5.329, 17.949], [2.962, 10.213, 14.644], [10.267, 4.637, 11.985], [8.9, 7.162, 13.551]]}, "structure_after_r2SCAN": {"cell_angstrom": [10.5, 10.5, 27.0], "elements": "O O Si Si O O O O O Si O O O Si Si Si O O Si O Si O O Si O Si O Si O O O O O O O Si Si O Si O Si Si Si O O O Si Si O Si O O O O Si O O Si O O O O O O Si O O O O O Si O Hf O O O O Hf Hf Hf O O O O O Hf O Hf O Hf O O O O Hf Hf O O Hf O O O Hf Hf Hf O O O O Hf O O Hf O O Hf Hf O O O O O O O O Hf O Hf O O O O Hf O O O Hf Hf O Hf O O Hf O O O Mg Al O Mg O O Al", "tags": "010111000101001111101011001110110110000000100001010000011011101101010011221212221111212121112222121211121222112221121122122111121112122122211212111111111", "positions_angstrom": [[4.548, 9.423, 6.134], [9.721, 3.64, 9.228], [1.286, 8.733, 8.743], [1.676, 2.062, 9.67], [3.02, 1.676, 12.729], [3.055, 1.249, 10.164], [8.358, 1.677, 8.304], [8.595, 7.397, 7.597], [8.01, 4.345, 7.409], [4.583, 6.61, 10.101], [7.079, 8.586, 5.644], [0.703, 1.628, 10.901], [4.397, 6.359, 8.521], [4.321, 5.8, 7.024], [5.312, 8.867, 11.744], [2.937, 0.102, 12.99], [8.724, 8.51, 9.803], [3.385, 3.461, 14.623], [9.239, 4.351, 10.651], [0.946, 1.65, 8.286], [9.333, 7.176, 9.061], [2.76, 8.645, 8.055], [5.869, 1.334, 9.545], [2.504, 3.066, 13.33], [8.089, 6.135, 5.418], [7.242, 4.876, 6.065], [6.816, 9.487, 11.431], [4.396, 2.023, 9.616], [4.188, 9.926, 12.219], [6.336, 0.711, 5.162], [4.721, 8.202, 10.376], [3.187, 5.94, 10.577], [6.229, 2.314, 7.201], [7.554, 6.163, 13.073], [2.685, 4.193, 12.23], [0.662, 1.818, 6.675], [0.393, 9.435, 6.068], [3.767, 2.085, 8.136], [6.037, 2.273, 5.604], [2.039, 2.406, 6.099], [8.977, 3.139, 7.873], [6.831, 1.205, 8.202], [0.492, 0.062, 11.194], [0.237, 0.528, 5.769], [6.647, 10.227, 7.581], [4.456, 2.57, 5.463], [3.451, 2.866, 6.718], [8.403, 9.234, 11.185], [1.895, 8.942, 5.626], [3.065, 4.341, 10.698], [9.952, 2.892, 6.59], [6.951, 3.549, 5.092], [3.434, 4.455, 7.001], [9.718, 8.455, 5.475], [8.378, 7.651, 6.01], [4.437, 3.495, 10.314], [1.941, 3.659, 9.741], [3.227, 8.516, 6.481], [9.196, 8.494, 12.35], [8.242, 3.212, 11.333], [1.354, 10.104, 12.541], [3.613, 6.975, 6.154], [6.495, 8.99, 15.983], [5.764, 5.933, 11.022], [6.135, 9.835, 6.084], [8.903, 5.881, 9.955], [0.512, 7.299, 8.919], [8.906, 5.507, 15.744], [0.296, 9.447, 7.681], [5.799, 5.492, 6.458], [5.984, 6.146, 12.658], [1.141, 9.583, 10.1], [1.267, 0.223, 20.184], [5.102, 8.977, 19.705], [6.324, 5.442, 15.961], [-0.102, 0.227, 21.657], [6.184, 7.239, 17.953], [9.104, 1.973, 21.284], [1.266, 7.223, 20.183], [9.104, 8.971, 21.287], [1.017, 7.102, 18.041], [5.177, 5.127, 13.575], [0.8, 9.176, 15.853], [8.573, 8.311, 14.87], [5.147, 7.226, 21.663], [5.304, 9.08, 17.595], [7.958, 0.223, 21.713], [2.185, 3.462, 16.407], [2.379, 1.973, 19.901], [10.353, 5.455, 17.459], [0.846, 1.828, 16.255], [1.261, 3.926, 18.104], [-0.101, 7.226, 21.658], [7.958, 3.724, 21.711], [3.851, 8.972, 21.288], [6.515, 7.223, 20.189], [0.956, 0.092, 18.104], [-0.149, 5.479, 19.7], [9.866, 1.636, 17.543], [7.627, 1.973, 19.901], [9.517, 0.371, 14.07], [6.059, 0.396, 17.962], [8.552, 1.88, 12.91], [1.266, 3.723, 20.184], [2.214, 10.571, 16.366], [7.958, 7.222, 21.714], [5.147, 0.225, 21.662], [7.627, 5.474, 19.9], [0.992, 3.098, 13.849], [5.242, 2.188, 17.462], [7.629, 8.972, 19.901], [5.147, 3.725, 21.663], [3.851, 5.473, 21.289], [5.468, 7.713, 12.873], [6.441, 3.714, 18.067], [3.852, 1.972, 21.29], [7.958, 10.447, 15.283], [9.223, 3.657, 17.548], [-0.148, 8.978, 19.701], [5.101, 5.478, 19.706], [8.986, 7.239, 17.574], [-0.102, 3.724, 21.656], [2.706, 3.724, 21.711], [3.486, 9.27, 17.13], [5.883, 2.87, 15.647], [7.766, 3.75, 16.087], [4.008, 4.377, 16.806], [6.516, 0.222, 20.19], [3.373, 1.729, 16.979], [0.946, 4.956, 15.778], [8.178, 1.753, 16.307], [2.706, 0.223, 21.712], [-0.108, 8.773, 17.594], [-0.149, 1.978, 19.699], [2.38, 8.974, 19.897], [9.012, 10.211, 17.163], [9.103, 5.473, 21.286], [6.515, 3.724, 20.189], [5.1, 1.978, 19.705], [10.294, 4.761, 13.967], [8.704, 3.411, 14.212], [2.706, 7.223, 21.711], [7.527, 7.122, 16.238], [2.379, 5.474, 19.899], [-0.062, 6.732, 13.781], [9.315, 0.144, 11.26], [0.088, 9.097, 14.021], [4.923, 4.326, 15.126], [7.081, 1.007, 13.755], [5.332, 5.408, 17.765], [2.954, 10.336, 14.547], [10.206, 4.663, 11.911], [8.821, 7.246, 13.451]]}, "run_times": ["melt and quench of 2 cells with the learned potential PET-MAD, 64 runs (153 atoms): 1,910 to 5,342 s each on 4 vCPUs (AMD EPYC, Intel Xeon).", "r²SCAN relaxation, 128 runs (153 atoms): 105 to 599 s each on 16 vCPUs (AMD EPYC, Intel Xeon).", "HSE06 single point, 3 runs (153 atoms): 315 to 392 s each on 16 vCPUs (AMD EPYC)."]}